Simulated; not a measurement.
{"formula": "KLuS2", "space_group": "R-3m", "property": "dielectric response", "method": {"name": "r²SCAN perturbation theory, at 0 K", "program": "dft", "known_error": "In our tests against measurements, in r²SCAN, electronic permittivities of main-group and closed-shell compounds were typically 4% too high (65 crystals), and static ones under 20 were 4% off (85, mostly measured at room temperature)."}, "notes": ["The indices and the reflectance, at normal incidence, hold well below the gap and above the vibrations, and the polarisability is by Clausius and Mossotti's relation. A single permittivity is a mean over directions, and the single index and the reflectance follow from the mean electronic permittivity. The principal indices are listed lowest first, and the birefringence is their spread.", "Tensors have x along a and y in the plane of a and b, and a Born tensor is that of the atom at its site's listed position, with a row for each direction of the field.", "The listed frequencies are harmonic, at Γ and transverse, with each degenerate set given once. Stability away from Γ wasn't calculated.", "The remaining notes are on the crystal's structure and ground state.", "The gap in r²SCAN is typically 20 to 30% too narrow, by our tests."], "caution": "Some of these results are doubtful; see the notes after them.", "values": {"static_permittivity": 10.9, "electronic_permittivity": 4.53, "ionic_permittivity": 6.41, "refractive_index": 2.13, "principal_refractive_indices": [1.954, 2.211, 2.211], "birefringence": 0.257, "reflectance_below_the_gap": 0.13, "electronic_polarisability_Å3_per_formula_unit": 12.8, "static_permittivity_tensor": [[12.9, 0, 0], [0, 12.9, 0], [0, 0, 7.04]], "electronic_permittivity_tensor": [[4.89, 0, 0], [0, 4.89, 0], [0, 0, 3.82]], "born_charges_e": [{"site": "K", "mean": 1.24, "tensor": [[1.0, 0, 0], [0, 1.0, 0], [0, 0, 1.71]]}, {"site": "Lu", "mean": 3.36, "tensor": [[4.14, 0, 0], [0, 4.14, 0], [0, 0, 1.8]]}, {"site": "S", "mean": -2.3, "tensor": [[-2.57, 0, 0], [0, -2.57, 0], [0, 0, -1.76]]}], "infrared_active_frequencies_cm-1": [100, 167, 184, 245], "permittivity_that_each_adds": [0.11, 0.53, 5.22, 0.55], "other_optical_frequencies_cm-1": [220, 286], "highest_polar_longitudinal_frequency_cm-1": 303}, "measured": ["Measured: highest zone-centre phonon 287 cm⁻¹ (single crystal, 300 K, Raman)."], "structure": {"cell": {"a": 3.952, "c": 21.904}, "sites": [["K", "3a", 0, 0, 0], ["Lu", "3b", 0, 0, 0.5], ["S", "6c", 0, 0, 0.2331]], "relaxed_in": "r²SCAN", "starting_structure": "a measured one from the Crystallography Open Database"}, "ground_state": {"method": "r²SCAN", "program": "dft", "energy_above_hull_meV_per_atom": 0, "magnetic_order": "none"}, "notes_on_the_results": {"notes": ["The k-mesh may be coarse for the vibrations. It wasn't refined further, since a small error in their forces would change the static permittivity by under 4%.", "Of the 6.41 that the ions add to the mean permittivity, 5.22 comes from the vibration at 184 cm⁻¹ (kinetic energy 76% S and 15% Lu), 0.55 from that at 245 cm⁻¹ (73% S and 27% Lu) and 0.53 from that at 167 cm⁻¹ (86% K and 10% Lu). The lowest vibration that adds 0.1 or more is at 100 cm⁻¹ (77% K and 22% Lu), and adds 0.11. The polar vibrations' mean frequency, weighted by what each adds and taken over inverse squares, is 182 cm⁻¹.", "The lowest optical vibration's kinetic energy is 77% K and 22% Lu, and the highest one's 100% S.", "The structure's symmetry forbids piezoelectricity."]}, "run_times": {"this_property": ["r²SCAN DFPT Γ-point phonons, permittivity and Born charges with their ground state (4 atoms, 108 k-points, further k-points of its own for the field's response): 29 s on 4 vCPUs (AMD EPYC)."]}}